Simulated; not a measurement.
{"formula": "CaLaCoFeO6", "space_group": "Pc", "property": "relaxed structure and formation energy", "method": {"name": "r²SCAN+U (U = 2.3 eV on Co and 2.5 eV on Fe)", "program": "dft", "known_error": "On oxides and halides with a U in our tests, it missed measured formation enthalpies by 0.03 eV per atom and volumes by 1% on average. Its competing phases and elements may have used any of our builds. Put on one zero, their energies agreed within 0.13 meV per atom in nine of ten, but about one magnetic run in fifty ended in another state."}, "notes": ["A learned potential took the relaxation's first steps, and DFT finished it. No distortion of lower symmetry was looked for, except any that an order of spins or orbitals brings, so the crystal may be unstable against one.", "The hull is built from a list of measured and predicted phases of these elements, in the same method. Most of those were relaxed by a learned potential and then loosely by DFT, which in a few left the potential's cell as it was.", "The energies of the metals with a U, and of O₂, F₂ and Cl₂, each have a shift that is fitted to measured formation enthalpies.", "A label such as O1 counts that element's sites, in the structure's order.", "The formation energy is relative to fcc Ca, double hcp La, Co's fitted energy, Fe's fitted energy and O₂'s fitted energy.", "Our list of phases has no other structure of this formula, so none was compared.", "The relaxed crystal is itself among the listed phases, one from the Materials Project.", "In our tests on oxides, the gap in r²SCAN with a U missed measured ones by 0.5 eV on average, and was about as often too wide as too narrow.", "r²SCAN+U can choose the wrong magnetic order, or give one to a crystal that really has none."], "caution": "Some of these results are doubtful; see the notes after them.", "structure": {"cell": {"a": 5.405, "b": 5.401, "c": 9.337, "beta": 125.3}, "sites": [["Ca", "2a", 0, 0.2177, 0], ["La", "2a", 0.4889, 0.2695, 0.4996], ["Co", "2a", 0.2425, 0.2502, 0.7498], ["Fe", "2a", 0.7419, 0.2511, 0.249], ["O", "2a", 0.052, 0.0218, 0.2802], ["O", "2a", 0.4198, 0.4724, 0.2135], ["O", "2a", 0.482, 0.028, 0.7188], ["O", "2a", 0.5573, 0.2579, -0.0048], ["O", "2a", 0.9389, 0.2381, 0.5037], ["O", "2a", 1.0023, 0.4648, 0.7863]], "relaxed_in": "r²SCAN+U (U = 2.3 eV on Co and 2.5 eV on Fe)", "before_relaxation": {"source": "a calculated one from the Materials Project", "space_group": "Pc", "cell": {"a": 5.479, "b": 5.459, "c": 9.505, "beta": 125.01}, "sites": [["Ca", "2a", 0, 0.2138, 0], ["La", "2a", 0.487, 0.2762, 0.501], ["Co", "2a", 0.2415, 0.2507, 0.7506], ["Fe", "2a", 0.7413, 0.25, 0.25], ["O", "2a", 0.0641, 0.0191, 0.2872], ["O", "2a", 0.4088, 0.476, 0.21], ["O", "2a", 0.4815, 0.0257, 0.7119], ["O", "2a", 0.5703, 0.261, 0.0018], ["O", "2a", 0.9205, 0.2351, 0.4984], ["O", "2a", 0.9985, 0.4707, 0.7923]]}}, "values": {"formation_energy_eV_per_atom": -2.402, "energy_above_hull_meV_per_atom": 19, "band_gap_eV": 0.49, "gap_is_direct": false, "least_direct_gap_eV": 0.97, "density_g_per_cm3": 5.82, "volume_Å3_per_atom": 11.12, "magnetic_order": "ferromagnetic", "kind_of_order_is_decided_in_this_method": true, "net_moment_μB_per_formula_unit": 6.0, "dimensions_of_bonding": 3, "is_polar": true, "nearest_neighbours_Å": {"Co–O": 1.9, "Fe–O": 1.97, "Ca–O": 2.38, "La–O": 2.42}, "neighbours": {"Ca": "10 O at 2.38 to 3.05 Å [2 more O at 3.17 to 3.18 Å]", "La": "12 O at 2.42 to 3.06 Å [distorted LaO₁₂ cuboctahedron]", "Co": "6 O (1 at 1.90 and 5 at 1.91 Å) [CoO₆ octahedron]", "Fe": "6 O (5 at 1.97 and 1 at 1.98 Å) [FeO₆ octahedron]", "O1 and O3": "1 Co at 1.91 Å, 1 Fe at 1.97 Å (Co–O–Fe 162°), 1 La at 2.44 to 2.45 Å and 2 Ca at 2.56 to 2.70 Å", "O2, O4 and O6": "1 Co at 1.91 Å, 1 Fe at 1.97 to 1.98 Å (Co–O–Fe 158°), 1 Ca at 2.38 to 2.41 Å and 2 La at 2.58 to 2.88 Å", "O5": "1 Co at 1.90 Å, 1 Fe at 1.97 Å (Co–O–Fe 161°), 2 La at 2.42 and 3.00 Å and 2 Ca at 2.49 and 2.96 Å"}, "shortest_distances_of_other_pairs_Å": {"Ca–Co": 3.16, "Ca–Fe": 3.17, "La–Fe": 3.21, "La–Co": 3.22, "Ca–La": 3.73, "Co–Fe": 3.8}, "lowest_mixture_of_other_formulas": [{"formula": "LaFeO3", "space_group": "Pnma", "share_of_atoms": 0.5, "formation_energy_eV_per_atom": -2.848, "structure_is_from": "the Materials Project"}, {"formula": "CaCo2O4", "space_group": "Pmmn", "share_of_atoms": 0.35, "formation_energy_eV_per_atom": -1.879, "structure_is_from": "the Materials Project"}, {"formula": "CaO2", "space_group": "C2/c", "share_of_atoms": 0.15, "formation_energy_eV_per_atom": -2.259, "structure_is_from": "OQMD"}], "energy_above_that_mixture_meV_per_atom": 19}, "notes_on_the_results": {"notes": ["Through its 10 O, Ca shares faces with 5 La, 2 Co and 2 Fe, edges with 1 La, 2 Co and 2 Fe, and corners with 8 Ca. Through its 12 O, La shares faces with 5 Ca, 4 Co and 4 Fe, an edge with 1 Ca, and corners with 12 La. Through its 6 O, Co shares faces with 2 Ca and 4 La, edges with 2 Ca, and corners with 6 Fe. Through its 6 O, Fe shares faces with 2 Ca and 4 La, edges with 2 Ca, and corners with 6 Co.", "Occupations of the d shells' natural orbitals, out of 1 for each spin, with U = 2.3 eV on Co and 2.5 eV on Fe: Co, majority 1.00 × 3, 0.67 × 2 and minority 0.99 × 2, 0.29 × 2, 0.16; Fe, majority 1.00 × 3, 0.95 × 2 and minority 0.27 × 2, 0.13 × 2, 0.12.", "The electrons with a U may settle in several states, and this is the lowest that a search found in this cell.", "The band gap is indirect, from the zone-boundary point k = (0.5, 0, 0) to a point near k = (0, 0, 0.2). Both edges of the gap belong to the majority spin. The least direct gap within one spin lies at the zone-boundary point k = (0.5, 0, 0). Here k is in the reciprocal axes of the conventional cell."]}, "run_times": {"relaxation_and_ground_state": ["The learned potential PET-OMat, first guess at the structure, which DFT may not use (20 atoms): 10 s on 4 vCPUs (AMD EPYC).", "r²SCAN+U single point, 11 runs (20 atoms): from 23 s (24 k-points, spin-polarised, light settings) to 84 s (36 k-points, spin-polarised) on 4 vCPUs (AMD EPYC), summing to 10 min.", "r²SCAN+U single point, 28 runs (spin-polarised): from 18 s (20 atoms, 96 k-points, light settings) to 1.9 min (20 atoms, 200 k-points) on 16 vCPUs (AMD EPYC), summing to 20 min.", "r²SCAN+U search for the lowest filling of the orbitals, 3 runs (20 atoms, 12 k-points, spin-polarised, light settings): 35 s to 13 min each on 4 vCPUs (AMD EPYC), summing to 18 min.", "r²SCAN+U relaxation, 5 runs (spin-polarised): from 52 s (20 atoms, 96 k-points, 6 steps) to 3.2 min (20 atoms, 90 k-points, 7 steps) on 16 vCPUs (AMD EPYC), summing to 11 min.", "r²SCAN+U single point (20 atoms, 36 k-points, spin-polarised): 2.9 min on 4 vCPUs (AMD EPYC).", "r²SCAN+U single point, 3 runs (20 atoms, spin-polarised): from 40 s (120 k-points, light settings) to 4.2 min (392 k-points) on 16 vCPUs (AMD EPYC), summing to 5.6 min.", "r²SCAN+U single point with band energies, 3 runs (20 atoms, 200 k-points, spin-polarised): from 41 s (bands at 15 k-points) to 96 s (bands at 183 k-points) on 16 vCPUs (AMD EPYC), summing to 3.5 min.", "Together these used 13 vCPU-hours."]}}